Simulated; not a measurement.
{"formula": "C10H10OS", "space_group": "P-1", "property": "Bader charges", "method": {"name": "r²SCAN+rVV10, with Bader's analysis of an all-electron density by linearised augmented plane waves (LAPW), on the structure that was relaxed by PAW", "program": "dft", "known_error": "We give no figure for the error by LAPW, which is used since the crystal has a C–C bond under 1.3 Å. How the electrons of a short C–C bond, triple or double, are divided between its two carbons is sensitive to the method and the basis, so those carbons' own charges are less sure than an element's mean."}, "notes": ["Sites are numbered by element in the order of the structure's list, and are given only where an element's atoms differ by 0.05 e or more.", "A Bader charge is not an oxidation state: in a salt it's usually smaller, and in an alloy it also counts how the atoms share the space.", "Our own script averages the atoms' charges, and gives any maximum of the density on a bond between two like atoms of a non-metal or metalloid to those atoms.", "The remaining notes are on the crystal's structure and ground state.", "In a crystal of molecules, the gap in r²SCAN+rVV10 was typically 35 to 45% narrower than by G₀W₀ in our tests."], "values": {"mean_charges_e": {"C": 0.05, "H": 0.06, "O": -1.17, "S": 0.04}, "charges_of_unlike_sites_e": {"C1": 0.01, "C2": -0.02, "C3": 0.54, "C4": 0.49, "C5": -0.14, "C6": -0.02, "C7": 0.02, "C8": 0.0, "C9": 0.03, "C10": -0.42, "H1": 0.04, "H2": 0.04, "H3": 0.08, "H4": 0.03, "H5": 0.04, "H6": 0.03, "H7": 0.07, "H8": 0.21, "H9": 0.05, "H10": 0.04}, "mean_basin_volumes_Å3": {"C": 11.1, "H": 6.2, "O": 13.3, "S": 25.6}}, "structure": {"cell": {"a": 6.618, "b": 7.764, "c": 8.409, "alpha": 92.55, "beta": 91.1, "gamma": 95.51}, "sites": [["C", "2i", 0.0205, 0.1345, 0.3315], ["C", "2i", 0.0696, -0.0004, 0.2296], ["C", "2i", 0.0817, 0.1303, 0.8205], ["C", "2i", 0.152, 0.7155, 0.0305], ["C", "2i", 0.1775, 0.8567, 0.6177], ["C", "2i", 0.2812, 0.1221, 0.771], ["C", "2i", 0.2888, 0.5202, 0.62], ["C", "2i", 0.3282, 0.9861, 0.6709], ["C", "2i", 0.4169, 0.3784, 0.1692], ["C", "2i", 0.4503, 0.5739, 0.7341], ["H", "2i", 0.1387, 0.234, 0.3716], ["H", "2i", 0.143, 0.5984, 0.954], ["H", "2i", 0.1474, 0.4778, 0.6781], ["H", "2i", 0.2065, 0.8266, 0.9625], ["H", "2i", 0.2244, 0.9965, 0.1911], ["H", "2i", 0.2543, 0.7019, 0.1317], ["H", "2i", 0.3288, 0.4114, 0.5435], ["H", "2i", 0.2973, 0.3392, 0.0841], ["H", "2i", 0.3965, 0.2247, 0.8102], ["H", "2i", 0.4827, 0.9805, 0.6321], ["O", "2i", 0.0498, 0.2696, 0.9164], ["S", "2i", 0.2379, 0.6894, 0.4822]], "relaxed_in": "r²SCAN+rVV10", "starting_structure": "a measured one from the Crystallography Open Database"}, "ground_state": {"method": "r²SCAN+rVV10", "program": "dft", "energy_above_hull_meV_per_atom": 273, "magnetic_order": "none"}, "notes_on_the_results": {"notes": ["The remaining notes are on the crystal's structure and ground state.", "Its volume ends 8% smaller than in the measured structure from which it began. The calculation leaves out thermal and zero-point expansion."]}, "run_times": {"this_property": ["r²SCAN+rVV10 all-electron LAPW single point with Bader charges (44 atoms, 96 k-points): 6.5 min on 16 vCPUs (Intel Xeon)."]}}